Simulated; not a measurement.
{"formula": "YCo2RhSi2", "space_group": "Imma", "property": "Bader charges", "method": {"name": "r²SCAN, with Bader's analysis of the density", "program": "our DFT code", "known_error": "In our tests on over 100 crystals, our DFT code's and VASP's mean charges of an element differed by 0.01 e in the median, and by about 0.3 e at most, in perchlorates, where our DFT code's match a calculation with all the electrons."}, "notes": ["A Bader charge is not an oxidation state: in a salt it's usually smaller, and in an alloy it also counts how the atoms share the space.", "Our own script averages the atoms' charges, and gives any maximum of the density on a bond between two like atoms of a non-metal or metalloid to those atoms.", "Electrons between the atoms, as in an electride, count as an atom's unless the density has a maximum there.", "The remaining notes are on the crystal's structure and ground state.", "r²SCAN puts the magnetic metals Cr, Fe and Co too low in energy beside many of their compounds, so one that has been made can seem unstable, most of all where that element is among its competing phases."], "structure": {"cell": {"a": 6.854, "b": 9.418, "c": 5.237}, "sites": [["Y", "4e", 0, 0.25, 0.7184], ["Co", "8f", 0.2799, 0, 0], ["Rh", "4c", 0.25, 0.25, 0.25], ["Si", "8h", 0, 0.0687, 0.2022]], "relaxed_in": "r²SCAN", "starting_structure": "a calculated one, made by putting other elements into a structure from the Materials Project or the Crystallography Open Database and relaxing it with the learned potential PET-OMat"}, "values": {"mean_charges_e": {"Y": 1.75, "Co": -0.6, "Rh": -1.09, "Si": 0.27}, "mean_basin_volumes_Å3": {"Y": 14.4, "Co": 13.6, "Rh": 18.9, "Si": 12.0}}, "ground_state": {"method": "r²SCAN", "program": "our DFT code", "energy_above_hull_meV_per_atom": 19, "magnetic_order": "none"}, "run_times": {"this_property": ["Our DFT code, r²SCAN single point with Bader charges (12 atoms, 576 k-points): 17 s on 16 vCPUs (AMD EPYC)."]}}